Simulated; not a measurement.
{"series": "on α-cristobalite SiO₂(101) with 4.9 single silanols per nm²: first a precursor of Si binds at O–H and loses NMe₂ as HNMe₂; and in this step NH₃ replaces the grafted group's NMe₂ with NH₂, releasing HNMe₂", "what_changes": "the rest of the precursor", "about": "These values are gathered from the members' own records, and the series may have further members that aren't given here. A pair of members is compared in the methods that have both. The methods disagree on it if two put it in opposite orders, each by more than any stated margin, and it's otherwise too close to tell if one is within that margin. Signs are counted likewise. A percentage is null where the mean size is within the margin. Agreement between methods doesn't show that they're right.", "quantities": [{"quantity": "the barrier from the lowest earlier minimum on the surface to the saddle, in eV", "methods_and_checks": ["Plane-wave PAW DFT on slabs in VASP 6.6.1, with no zero-point terms. A learned potential proposed the structures, r²SCAN+rVV10 converged them, and any other method is a single point on those. This sort of step missed our check against measurements. Against 4 measured apparent activation energies, of silanes with silica's OH and of water with Al–CH₃, with zero-point terms added, r²SCAN+rVV10 was off by 0.27 eV on average (31% of their mean size), and too low in 2. On the same structures the error was 0.26 eV (30%) in HSE06-D3(BJ), 0.28 eV (33%) in rev-vdW-DF2, 0.48 eV (56%) in RPBE. Of 5 differences over 0.3 eV between those cases, r²SCAN+rVV10 had the right sign in 3, and was off by 0.45 eV (55%) on average. One reference was measured in supercritical CO₂, and one is our slope through two measured rates. No barrier of a metal precursor, or on a nitride, was checked. As a rough test of energies, one molecule's ligand exchanges in r²SCAN+rVV10 released this share of a whole cycle's measured heat, which includes the film's condensation: 72% for Al₂O₃. These checks, and any counts of repeated searches, are from calculations in our DFT code, another code. On our DFT code's structures for 81 cases, VASP's barriers and energies differed from that code's by a mean 0.016 eV in r²SCAN+rVV10 (1.4% of their mean size), by 0.009 eV or less in HSE06-D3(BJ) and RPBE (under 1%), and by 0.031 eV in rev-vdW-DF2 (3%). In the 38 quickest of 64 cases that were repeated whole, r²SCAN+rVV10's values differed by a median 0.013 eV (1%). But three of those searches ended with another path or site, and had values up to fourfold, or 1.5 eV, apart. RPBE has no dispersion term, so can put a state that dispersion binds, as it does a large adsorbed molecule, far too high. The methods' agreement is therefore also counted without it. A value “on a cluster” is a hybrid's on the slab, corrected to the named method on a cluster that is cut from it, and so isn't independent of that hybrid's."], "members": [{"member": "Si(NMe₂)₄", "note": "Its own record lists a doubt.", "r²SCAN+rVV10": 1.41, "CCSD(T) on a cluster": 1.5, "HSE06-D3(BJ)": 1.55, "rev-vdW-DF2": 1.39, "RPBE": 1.81, "ωB97M-V on a cluster": 1.49}, {"member": "SiH₂(NMe₂)₂", "note": "Its own record lists a doubt.", "r²SCAN+rVV10": 0.69, "CCSD(T) on a cluster": 0.81, "HSE06-D3(BJ)": 0.76, "rev-vdW-DF2": 0.72, "RPBE": 1.0, "ωB97M-V on a cluster": 0.81}, {"member": "SiMe(NMe₂)₃", "note": "Its value was withheld."}], "agreement": {"margin": 0.03, "all methods but CCSD(T) on a cluster and RPBE and ωB97M-V on a cluster": {"on_each_member's_sign": {"agree": 2, "disagree": 0}, "on_each_pair's_order": {"agree": 1, "disagree": 0}}, "all methods": {"on_each_member's_sign": {"agree": 2, "disagree": 0}, "on_each_pair's_order": {"agree": 1, "disagree": 0}}, "HSE06-D3(BJ) against r²SCAN+rVV10": {"on_each_member's_sign": {"agree": 2, "disagree": 0}, "on_each_pair's_order": {"agree": 1, "disagree": 0}, "mean_difference": 0.105, "mean_absolute_difference_as_percent_of_the_mean_size": 10.0, "mean_absolute_difference_in_changes_between_members_as_percent_of_their_mean_size": 9.7}, "rev-vdW-DF2 against r²SCAN+rVV10": {"on_each_member's_sign": {"agree": 2, "disagree": 0}, "on_each_pair's_order": {"agree": 1, "disagree": 0}, "mean_difference": 0.005, "mean_absolute_difference_as_percent_of_the_mean_size": 2.4, "mean_absolute_difference_in_changes_between_members_as_percent_of_their_mean_size": 6.9}, "CCSD(T) on a cluster against r²SCAN+rVV10": {"on_each_member's_sign": {"agree": 2, "disagree": 0}, "on_each_pair's_order": {"agree": 1, "disagree": 0}, "mean_difference": 0.105, "mean_absolute_difference_as_percent_of_the_mean_size": 10.0, "mean_absolute_difference_in_changes_between_members_as_percent_of_their_mean_size": 4.2}, "RPBE against r²SCAN+rVV10": {"on_each_member's_sign": {"agree": 2, "disagree": 0}, "on_each_pair's_order": {"agree": 1, "disagree": 0}, "mean_difference": 0.355, "mean_absolute_difference_as_percent_of_the_mean_size": 33.8, "mean_absolute_difference_in_changes_between_members_as_percent_of_their_mean_size": 12.5}, "ωB97M-V on a cluster against r²SCAN+rVV10": {"on_each_member's_sign": {"agree": 2, "disagree": 0}, "on_each_pair's_order": {"agree": 1, "disagree": 0}, "mean_difference": 0.1, "mean_absolute_difference_as_percent_of_the_mean_size": 9.5, "mean_absolute_difference_in_changes_between_members_as_percent_of_their_mean_size": 5.6}}}, {"quantity": "the largest rise on the whole way from the reactants to the products, any desorption included, in eV", "methods_and_checks": ["Plane-wave PAW DFT on slabs in VASP 6.6.1, with no zero-point terms. A learned potential proposed the structures, r²SCAN+rVV10 converged them, and any other method is a single point on those. This sort of step missed our check against measurements. Against 4 measured apparent activation energies, of silanes with silica's OH and of water with Al–CH₃, with zero-point terms added, r²SCAN+rVV10 was off by 0.27 eV on average (31% of their mean size), and too low in 2. On the same structures the error was 0.26 eV (30%) in HSE06-D3(BJ), 0.28 eV (33%) in rev-vdW-DF2, 0.48 eV (56%) in RPBE. Of 5 differences over 0.3 eV between those cases, r²SCAN+rVV10 had the right sign in 3, and was off by 0.45 eV (55%) on average. One reference was measured in supercritical CO₂, and one is our slope through two measured rates. No barrier of a metal precursor, or on a nitride, was checked. As a rough test of energies, one molecule's ligand exchanges in r²SCAN+rVV10 released this share of a whole cycle's measured heat, which includes the film's condensation: 72% for Al₂O₃. These checks, and any counts of repeated searches, are from calculations in our DFT code, another code. On our DFT code's structures for 81 cases, VASP's barriers and energies differed from that code's by a mean 0.016 eV in r²SCAN+rVV10 (1.4% of their mean size), by 0.009 eV or less in HSE06-D3(BJ) and RPBE (under 1%), and by 0.031 eV in rev-vdW-DF2 (3%). In the 38 quickest of 64 cases that were repeated whole, r²SCAN+rVV10's values differed by a median 0.013 eV (1%). But three of those searches ended with another path or site, and had values up to fourfold, or 1.5 eV, apart. RPBE has no dispersion term, so can put a state that dispersion binds, as it does a large adsorbed molecule, far too high. The methods' agreement is therefore also counted without it. A value “on a cluster” is a hybrid's on the slab, corrected to the named method on a cluster that is cut from it, and so isn't independent of that hybrid's."], "members": [{"member": "Si(NMe₂)₄", "note": "Its own record lists a doubt.", "r²SCAN+rVV10": 1.41, "CCSD(T) on a cluster": 1.5, "HSE06-D3(BJ)": 1.55, "rev-vdW-DF2": 1.39, "RPBE": 1.81, "ωB97M-V on a cluster": 1.49}, {"member": "SiH₂(NMe₂)₂", "note": "Its own record lists a doubt.", "r²SCAN+rVV10": 0.77, "CCSD(T) on a cluster": 0.81, "HSE06-D3(BJ)": 0.76, "rev-vdW-DF2": 0.78, "RPBE": 1.0, "ωB97M-V on a cluster": 0.81}, {"member": "SiMe(NMe₂)₃", "note": "Its value was withheld."}], "agreement": {"margin": 0.03, "all methods but CCSD(T) on a cluster and RPBE and ωB97M-V on a cluster": {"on_each_member's_sign": {"agree": 2, "disagree": 0}, "on_each_pair's_order": {"agree": 1, "disagree": 0}}, "all methods": {"on_each_member's_sign": {"agree": 2, "disagree": 0}, "on_each_pair's_order": {"agree": 1, "disagree": 0}}, "HSE06-D3(BJ) against r²SCAN+rVV10": {"on_each_member's_sign": {"agree": 2, "disagree": 0}, "on_each_pair's_order": {"agree": 1, "disagree": 0}, "mean_difference": 0.065, "mean_absolute_difference_as_percent_of_the_mean_size": 6.9, "mean_absolute_difference_in_changes_between_members_as_percent_of_their_mean_size": 23.4}, "rev-vdW-DF2 against r²SCAN+rVV10": {"on_each_member's_sign": {"agree": 2, "disagree": 0}, "on_each_pair's_order": {"agree": 1, "disagree": 0}, "mean_difference": -0.005, "mean_absolute_difference_as_percent_of_the_mean_size": 1.4, "mean_absolute_difference_in_changes_between_members_as_percent_of_their_mean_size": 4.7}, "CCSD(T) on a cluster against r²SCAN+rVV10": {"on_each_member's_sign": {"agree": 2, "disagree": 0}, "on_each_pair's_order": {"agree": 1, "disagree": 0}, "mean_difference": 0.065, "mean_absolute_difference_as_percent_of_the_mean_size": 6.0, "mean_absolute_difference_in_changes_between_members_as_percent_of_their_mean_size": 7.8}, "RPBE against r²SCAN+rVV10": {"on_each_member's_sign": {"agree": 2, "disagree": 0}, "on_each_pair's_order": {"agree": 1, "disagree": 0}, "mean_difference": 0.315, "mean_absolute_difference_as_percent_of_the_mean_size": 28.9, "mean_absolute_difference_in_changes_between_members_as_percent_of_their_mean_size": 26.6}, "ωB97M-V on a cluster against r²SCAN+rVV10": {"on_each_member's_sign": {"agree": 2, "disagree": 0}, "on_each_pair's_order": {"agree": 1, "disagree": 0}, "mean_difference": 0.06, "mean_absolute_difference_as_percent_of_the_mean_size": 5.5, "mean_absolute_difference_in_changes_between_members_as_percent_of_their_mean_size": 6.3}}}, {"quantity": "the saddle's energy from the gas, in eV", "methods_and_checks": ["Plane-wave PAW DFT on slabs in VASP 6.6.1, with no zero-point terms. A learned potential proposed the structures, r²SCAN+rVV10 converged them, and any other method is a single point on those. This sort of step missed our check against measurements. Against 4 measured apparent activation energies, of silanes with silica's OH and of water with Al–CH₃, with zero-point terms added, r²SCAN+rVV10 was off by 0.27 eV on average (31% of their mean size), and too low in 2. On the same structures the error was 0.26 eV (30%) in HSE06-D3(BJ), 0.28 eV (33%) in rev-vdW-DF2, 0.48 eV (56%) in RPBE. Of 5 differences over 0.3 eV between those cases, r²SCAN+rVV10 had the right sign in 3, and was off by 0.45 eV (55%) on average. One reference was measured in supercritical CO₂, and one is our slope through two measured rates. No barrier of a metal precursor, or on a nitride, was checked. As a rough test of energies, one molecule's ligand exchanges in r²SCAN+rVV10 released this share of a whole cycle's measured heat, which includes the film's condensation: 72% for Al₂O₃. These checks, and any counts of repeated searches, are from calculations in our DFT code, another code. On our DFT code's structures for 81 cases, VASP's barriers and energies differed from that code's by a mean 0.016 eV in r²SCAN+rVV10 (1.4% of their mean size), by 0.009 eV or less in HSE06-D3(BJ) and RPBE (under 1%), and by 0.031 eV in rev-vdW-DF2 (3%). In the 38 quickest of 64 cases that were repeated whole, r²SCAN+rVV10's values differed by a median 0.013 eV (1%). But three of those searches ended with another path or site, and had values up to fourfold, or 1.5 eV, apart. RPBE has no dispersion term, so can put a state that dispersion binds, as it does a large adsorbed molecule, far too high. The methods' agreement is therefore also counted without it. A value “on a cluster” is a hybrid's on the slab, corrected to the named method on a cluster that is cut from it, and so isn't independent of that hybrid's."], "members": [{"member": "Si(NMe₂)₄", "note": "Its own record lists a doubt.", "r²SCAN+rVV10": 0.72, "CCSD(T) on a cluster": 0.9, "HSE06-D3(BJ)": 0.88, "rev-vdW-DF2": 0.73, "RPBE": 1.49, "ωB97M-V on a cluster": 0.89}, {"member": "SiH₂(NMe₂)₂", "note": "Its own record lists a doubt.", "r²SCAN+rVV10": 0.04, "CCSD(T) on a cluster": 0.24, "HSE06-D3(BJ)": 0.11, "rev-vdW-DF2": 0.09, "RPBE": 0.65, "ωB97M-V on a cluster": 0.22}, {"member": "SiMe(NMe₂)₃", "note": "Its value was withheld."}], "agreement": {"margin": 0.03, "all methods but CCSD(T) on a cluster and RPBE and ωB97M-V on a cluster": {"on_each_member's_sign": {"agree": 2, "disagree": 0}, "on_each_pair's_order": {"agree": 1, "disagree": 0}}, "all methods": {"on_each_member's_sign": {"agree": 2, "disagree": 0}, "on_each_pair's_order": {"agree": 1, "disagree": 0}}, "HSE06-D3(BJ) against r²SCAN+rVV10": {"on_each_member's_sign": {"agree": 2, "disagree": 0}, "on_each_pair's_order": {"agree": 1, "disagree": 0}, "mean_difference": 0.115, "mean_absolute_difference_as_percent_of_the_mean_size": 30.3, "mean_absolute_difference_in_changes_between_members_as_percent_of_their_mean_size": 13.2}, "rev-vdW-DF2 against r²SCAN+rVV10": {"on_each_member's_sign": {"agree": 2, "disagree": 0}, "on_each_pair's_order": {"agree": 1, "disagree": 0}, "mean_difference": 0.03, "mean_absolute_difference_as_percent_of_the_mean_size": 7.9, "mean_absolute_difference_in_changes_between_members_as_percent_of_their_mean_size": 5.9}, "CCSD(T) on a cluster against r²SCAN+rVV10": {"on_each_member's_sign": {"agree": 2, "disagree": 0}, "on_each_pair's_order": {"agree": 1, "disagree": 0}, "mean_difference": 0.19, "mean_absolute_difference_as_percent_of_the_mean_size": 50.0, "mean_absolute_difference_in_changes_between_members_as_percent_of_their_mean_size": 2.9}, "RPBE against r²SCAN+rVV10": {"on_each_member's_sign": {"agree": 2, "disagree": 0}, "on_each_pair's_order": {"agree": 1, "disagree": 0}, "mean_difference": 0.69, "mean_absolute_difference_as_percent_of_the_mean_size": 181.6, "mean_absolute_difference_in_changes_between_members_as_percent_of_their_mean_size": 23.5}, "ωB97M-V on a cluster against r²SCAN+rVV10": {"on_each_member's_sign": {"agree": 2, "disagree": 0}, "on_each_pair's_order": {"agree": 1, "disagree": 0}, "mean_difference": 0.175, "mean_absolute_difference_as_percent_of_the_mean_size": 46.1, "mean_absolute_difference_in_changes_between_members_as_percent_of_their_mean_size": 1.5}}}, {"quantity": "the adsorption energy, in eV", "methods_and_checks": ["Plane-wave PAW DFT on slabs in VASP 6.6.1, with no zero-point terms. A learned potential proposed the structures, r²SCAN+rVV10 converged them, and any other method is a single point on those. This sort of step missed our check against measurements. Against 4 measured apparent activation energies, of silanes with silica's OH and of water with Al–CH₃, with zero-point terms added, r²SCAN+rVV10 was off by 0.27 eV on average (31% of their mean size), and too low in 2. On the same structures the error was 0.26 eV (30%) in HSE06-D3(BJ), 0.28 eV (33%) in rev-vdW-DF2, 0.48 eV (56%) in RPBE. Of 5 differences over 0.3 eV between those cases, r²SCAN+rVV10 had the right sign in 3, and was off by 0.45 eV (55%) on average. One reference was measured in supercritical CO₂, and one is our slope through two measured rates. No barrier of a metal precursor, or on a nitride, was checked. As a rough test of energies, one molecule's ligand exchanges in r²SCAN+rVV10 released this share of a whole cycle's measured heat, which includes the film's condensation: 72% for Al₂O₃. These checks, and any counts of repeated searches, are from calculations in our DFT code, another code. On our DFT code's structures for 81 cases, VASP's barriers and energies differed from that code's by a mean 0.016 eV in r²SCAN+rVV10 (1.4% of their mean size), by 0.009 eV or less in HSE06-D3(BJ) and RPBE (under 1%), and by 0.031 eV in rev-vdW-DF2 (3%). In the 38 quickest of 64 cases that were repeated whole, r²SCAN+rVV10's values differed by a median 0.013 eV (1%). But three of those searches ended with another path or site, and had values up to fourfold, or 1.5 eV, apart. RPBE has no dispersion term, so can put a state that dispersion binds, as it does a large adsorbed molecule, far too high. The methods' agreement is therefore also counted without it. A value “on a cluster” is a hybrid's on the slab, corrected to the named method on a cluster that is cut from it, and so isn't independent of that hybrid's."], "members": [{"member": "Si(NMe₂)₄", "note": "Its own record lists a doubt.", "r²SCAN+rVV10": -0.69, "CCSD(T) on a cluster": -0.59, "HSE06-D3(BJ)": -0.66, "rev-vdW-DF2": -0.65, "RPBE": -0.31, "ωB97M-V on a cluster": -0.6}, {"member": "SiH₂(NMe₂)₂", "note": "Its own record lists a doubt.", "r²SCAN+rVV10": -0.65, "CCSD(T) on a cluster": -0.57, "HSE06-D3(BJ)": -0.65, "rev-vdW-DF2": -0.63, "RPBE": -0.34, "ωB97M-V on a cluster": -0.59}, {"member": "SiMe(NMe₂)₃", "note": "Its own record lists a doubt.", "r²SCAN+rVV10": -0.67, "CCSD(T) on a cluster": -0.66, "HSE06-D3(BJ)": -0.67, "rev-vdW-DF2": -0.63, "RPBE": -0.34, "ωB97M-V on a cluster": -0.66}], "agreement": {"margin": 0.03, "all methods but CCSD(T) on a cluster and RPBE and ωB97M-V on a cluster": {"on_each_member's_sign": {"agree": 3, "disagree": 0}, "on_each_pair's_order": {"agree": 0, "disagree": 0, "too_close_to_tell": 3}}, "all methods": {"on_each_member's_sign": {"agree": 3, "disagree": 0}, "on_each_pair's_order": {"agree": 0, "disagree": 0, "too_close_to_tell": 3}}, "HSE06-D3(BJ) against r²SCAN+rVV10": {"on_each_member's_sign": {"agree": 3, "disagree": 0}, "on_each_pair's_order": {"agree": 0, "disagree": 0, "too_close_to_tell": 3}, "mean_difference": 0.01, "mean_absolute_difference_as_percent_of_the_mean_size": 1.5, "mean_absolute_difference_in_changes_between_members_as_percent_of_their_mean_size": null}, "rev-vdW-DF2 against r²SCAN+rVV10": {"on_each_member's_sign": {"agree": 3, "disagree": 0}, "on_each_pair's_order": {"agree": 0, "disagree": 0, "too_close_to_tell": 3}, "mean_difference": 0.0333, "mean_absolute_difference_as_percent_of_the_mean_size": 5.0, "mean_absolute_difference_in_changes_between_members_as_percent_of_their_mean_size": null}, "CCSD(T) on a cluster against r²SCAN+rVV10": {"on_each_member's_sign": {"agree": 3, "disagree": 0}, "on_each_pair's_order": {"agree": 0, "disagree": 0, "too_close_to_tell": 3}, "mean_difference": 0.0633, "mean_absolute_difference_as_percent_of_the_mean_size": 9.5, "mean_absolute_difference_in_changes_between_members_as_percent_of_their_mean_size": null}, "RPBE against r²SCAN+rVV10": {"on_each_member's_sign": {"agree": 3, "disagree": 0}, "on_each_pair's_order": {"agree": 0, "disagree": 0, "too_close_to_tell": 3}, "mean_difference": 0.34, "mean_absolute_difference_as_percent_of_the_mean_size": 50.7, "mean_absolute_difference_in_changes_between_members_as_percent_of_their_mean_size": null}, "ωB97M-V on a cluster against r²SCAN+rVV10": {"on_each_member's_sign": {"agree": 3, "disagree": 0}, "on_each_pair's_order": {"agree": 0, "disagree": 0, "too_close_to_tell": 3}, "mean_difference": 0.0533, "mean_absolute_difference_as_percent_of_the_mean_size": 8.0, "mean_absolute_difference_in_changes_between_members_as_percent_of_their_mean_size": null}}}, {"quantity": "the reaction energy, in eV", "methods_and_checks": ["Plane-wave PAW DFT on slabs in VASP 6.6.1, with no zero-point terms. A learned potential proposed the structures, r²SCAN+rVV10 converged them, and any other method is a single point on those. This sort of step missed our check against measurements. Against 4 measured apparent activation energies, of silanes with silica's OH and of water with Al–CH₃, with zero-point terms added, r²SCAN+rVV10 was off by 0.27 eV on average (31% of their mean size), and too low in 2. On the same structures the error was 0.26 eV (30%) in HSE06-D3(BJ), 0.28 eV (33%) in rev-vdW-DF2, 0.48 eV (56%) in RPBE. Of 5 differences over 0.3 eV between those cases, r²SCAN+rVV10 had the right sign in 3, and was off by 0.45 eV (55%) on average. One reference was measured in supercritical CO₂, and one is our slope through two measured rates. No barrier of a metal precursor, or on a nitride, was checked. As a rough test of energies, one molecule's ligand exchanges in r²SCAN+rVV10 released this share of a whole cycle's measured heat, which includes the film's condensation: 72% for Al₂O₃. These checks, and any counts of repeated searches, are from calculations in our DFT code, another code. On our DFT code's structures for 81 cases, VASP's barriers and energies differed from that code's by a mean 0.016 eV in r²SCAN+rVV10 (1.4% of their mean size), by 0.009 eV or less in HSE06-D3(BJ) and RPBE (under 1%), and by 0.031 eV in rev-vdW-DF2 (3%). In the 38 quickest of 64 cases that were repeated whole, r²SCAN+rVV10's values differed by a median 0.013 eV (1%). But three of those searches ended with another path or site, and had values up to fourfold, or 1.5 eV, apart. RPBE has no dispersion term, so can put a state that dispersion binds, as it does a large adsorbed molecule, far too high. The methods' agreement is therefore also counted without it. A value “on a cluster” is a hybrid's on the slab, corrected to the named method on a cluster that is cut from it, and so isn't independent of that hybrid's."], "members": [{"member": "Si(NMe₂)₄", "note": "Its own record lists a doubt.", "r²SCAN+rVV10": -0.15, "HSE06-D3(BJ)": -0.16, "rev-vdW-DF2": -0.12, "RPBE": -0.59}, {"member": "SiH₂(NMe₂)₂", "note": "Its own record lists a doubt.", "r²SCAN+rVV10": 0.01, "HSE06-D3(BJ)": 0.0, "rev-vdW-DF2": 0.06, "RPBE": -0.22}, {"member": "SiMe(NMe₂)₃", "note": "Its own record lists a doubt.", "r²SCAN+rVV10": -0.09, "HSE06-D3(BJ)": -0.09, "rev-vdW-DF2": -0.04, "RPBE": -0.28}], "agreement": {"margin": 0.03, "all methods but RPBE": {"on_each_member's_sign": {"agree": 2, "disagree": 0, "too_close_to_tell": 1}, "on_each_pair's_order": {"agree": 3, "disagree": 0}}, "all methods": {"on_each_member's_sign": {"agree": 2, "disagree": 1}, "on_each_pair's_order": {"agree": 3, "disagree": 0}}, "HSE06-D3(BJ) against r²SCAN+rVV10": {"on_each_member's_sign": {"agree": 2, "disagree": 0, "too_close_to_tell": 1}, "on_each_pair's_order": {"agree": 3, "disagree": 0}, "mean_difference": -0.00667, "mean_absolute_difference_as_percent_of_the_mean_size": 8.0, "mean_absolute_difference_in_changes_between_members_as_percent_of_their_mean_size": 6.3}, "rev-vdW-DF2 against r²SCAN+rVV10": {"on_each_member's_sign": {"agree": 2, "disagree": 0, "too_close_to_tell": 1}, "on_each_pair's_order": {"agree": 3, "disagree": 0}, "mean_difference": 0.0433, "mean_absolute_difference_as_percent_of_the_mean_size": 52.0, "mean_absolute_difference_in_changes_between_members_as_percent_of_their_mean_size": 12.5}, "RPBE against r²SCAN+rVV10": {"on_each_member's_sign": {"agree": 2, "disagree": 0, "too_close_to_tell": 1}, "on_each_pair's_order": {"agree": 3, "disagree": 0}, "mean_difference": -0.287, "mean_absolute_difference_as_percent_of_the_mean_size": 344.0, "mean_absolute_difference_in_changes_between_members_as_percent_of_their_mean_size": 156.2}}}]}